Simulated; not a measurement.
{"formula": "Y5Ge3", "space_group": "P6_3/mcm", "property": "orbital make-up of the electronic states", "method": {"name": "r²SCAN, with Löwdin's projections of the states", "program": "our DFT code", "known_error": "In our tests on 61 crystals, our DFT code and VASP agreed within 0.05 eV on a centre and 1 point on a share nine times in ten, but another choice of orbitals often changes a share by 10 to 60% of itself, and typically moves a centre by 0.1 eV, or by 0.3 for an early metal's d and 0.7 for a metal's p."}, "notes": ["Our DFT code projects the states on free atoms' orbitals, made orthogonal by Löwdin's method, and our own script averages over energy, so counts and shares are approximate.", "A shell's centre is the mean energy of the middle 80% of its filled states, over all its element's atoms, and its marks are the means around their 10% and 90% points. Its count includes its share of the bonds, so a formally empty shell has one too.", "Energies are from the Fermi level, and states are counted down to −17 eV. A shell may have gaps between its marks, so its centre is a mean and needn't be a level. Weight in a distant band can pull a mark far out, and the centre too.", "Densities of states are of both spins, and are converged to about 5%, except beside narrow peaks and in dips. Those at the Fermi level are averaged over about 0.1 eV, so beside a steep edge they take in its tail.", "The rest of the states lies in shells that aren't named, such as most elements' outer s, or in no orbital, as between the atoms. Most metals' empty p shells aren't projected on, so their neighbours' counts and shares take in part of that weight.", "The d shell of Y is wide enough to take in part of the neighbours' states, so its weight in the filled states and at the Fermi level can be too high."], "structure": {"cell": {"a": 8.496, "c": 6.442}, "sites": [["Y", "4d", "1/3", "2/3", 0], ["Y", "6g", 0.2429, 0, 0.25], ["Ge", "6g", 0.6069, 0, 0.25]], "relaxed_in": "r²SCAN", "starting_structure": "a calculated one from the Materials Project"}, "values": {"filled_shells": {"Y 4d": {"electrons_per_atom": 2.0, "centre_eV": -1.88, "lower_mark_eV": -6.2, "upper_mark_eV": -0.3}, "Ge 4s": {"electrons_per_atom": 1.4, "centre_eV": -8.41, "lower_mark_eV": -9.0, "upper_mark_eV": -6.9}, "Ge 4p": {"electrons_per_atom": 3.2, "centre_eV": -2.19, "lower_mark_eV": -3.6, "upper_mark_eV": -1.2}}, "states_at_the_fermi_level_per_eV_per_atom": 0.49, "mean_states_per_eV_per_atom_in_ranges_from_the_fermi_level": {"−1.5 to 0 eV": 0.63, "−0.3 to 0 eV": 0.42, "0 to 0.3 eV": 0.57, "0 to 1.5 eV": 0.77}, "shares_at_the_fermi_level_percent": {"Y 4d": 89, "Ge 4p": 5, "the rest": 6}, "states_at_the_fermi_level_per_eV_per_atom_of_its_element": {"Y 4d": 0.7, "Ge 4s": 0.005, "Ge 4p": 0.066}}, "ground_state": {"method": "r²SCAN", "program": "our DFT code", "energy_above_hull_meV_per_atom": 0, "magnetic_order": "none"}, "notes_on_the_results": {"notes": ["Within 1.5 eV of the Fermi level the density of states, per eV and atom and averaged over about 0.1 eV, is highest (1.68) at −1.25 eV. It stays above half of that from −1.43 to −1.07 eV. Within 1.5 eV of the Fermi level it is lowest (0.12) at −0.85 eV."]}, "run_times": {"this_property": ["Our DFT code, r²SCAN single point with density of states (16 atoms, 150 k-points, 810-point k-mesh for the density of states): 42 s on 16 vCPUs (AMD EPYC)."]}}